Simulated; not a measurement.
{"formula": "Tl2NiGeO6", "space_group": "C2/m", "property": "refractive index and optical absorption", "method": {"name": "r²SCAN+U by independent particles, moved to HSE06's gap, without excitons, local fields, phonons or spin–orbit coupling", "program": "dft", "known_error": "We have no test on magnets, and in our tests on 54 other crystals with direct gaps over 1.2 eV, it missed the refractive index measured below the gap by 3% on average."}, "notes": ["HSE06 can hold up moments and open a false gap in a compound that is really a metal, as many with one d electron or a mixed valence are.", "The onsets share the error of HSE06's gap. In our tests on 44 magnetic insulators of 3d metals, HSE06 missed the measured gap, mostly an edge of absorption, by 0.7 eV on average, and was usually too wide.", "The remaining notes are on the crystal's structure and ground state.", "In our tests on oxides of divalent Mn or Ni, the gap in r²SCAN with a U was mostly too narrow, by up to 1.8 eV.", "r²SCAN+U can choose the wrong magnetic order, or give one to a crystal that really has none."], "caution": "Some of these results are doubtful; see the notes after them.", "structure": {"cell": {"a": 9.405, "b": 5.431, "c": 5.279, "beta": 124}, "sites": [["Tl", "4i", 0.2495, 0, 0.727], ["Ni", "2a", 0, 0, 0], ["Ge", "2d", 0, 0.5, 0.5], ["O", "4i", 0.2659, 0, 0.1413], ["O", "8j", 0.0677, 0.2572, 0.3308]], "relaxed_in": "r²SCAN+U (U = 2.4 eV on Ni)", "starting_structure": "a calculated one from the Alexandria database"}, "values": {"refractive_index_at_long_wavelengths": 2.34, "electronic_permittivity": 5.48, "refractive_index_at_589_nm": 2.58, "refractive_index_at_589_nm_by_polarisation": {"nearly perpendicular to the bc plane": 2.5, "along b": 2.6, "at 10° from c": 2.64}, "birefringence_at_long_wavelengths": 0.171, "birefringence_at_589_nm": 0.141, "abbe_number": null, "onset_of_direct_absorption_at_1_per_μm_eV": 2.09, "onset_above_band_gap_eV": 0.62, "onset_of_direct_absorption_at_10_per_μm_eV": 2.94, "direct_absorption_at_589_nm_per_μm": 1.2, "efficiency_of_an_ideal_solar_cell_0.5_μm_thick_by_direct_absorption_percent": 16.4}, "ground_state": {"method": "r²SCAN+U", "program": "dft", "energy_above_hull_meV_per_atom": 53, "magnetic_order": "antiferromagnetic"}, "notes_on_the_results": {"notes": ["Every transition is moved up by 0.83 eV, which makes the least direct gap 1.48 eV, as in HSE06. That is also its band gap, to within 0.02 eV.", "The transition across r²SCAN+U's least direct gap is forbidden or nearly so: its Kane energy 2|p|²/m is under 0.01 eV. The first transition at that point whose mean Kane energy is 1 eV or more lies 0.60 eV higher.", "Direct absorption that is under 1 per μm, but can still matter in a thick piece, begins at the least direct gap of 1.48 eV.", "Some polarisation reaches 1 per μm at 2.06 eV, and at 2.35 eV all of them do, a spread of 0.30 eV. The first polarisation lies nearly perpendicular to the ac plane and the last at 4° from c, 86° apart.", "Up to 8 eV, the mean ε₂, smoothed by 0.1 eV, has peaks of 4.5 at 4.5 eV and 4.2 at 5.9 eV.", "Light of 589 nm lies above the direct gap, so the index there is the real part of a complex one, which we haven't tested and which can change fast with the wavelength. The mean index rises by 0.1168 from 656 to 486 nm, for an Abbe number of 13.5, which doesn't count, since the crystal absorbs at or near those wavelengths.", "Sunlight (AM1.5G) offers 30.1 mA/cm² above the band gap of 1.47 eV, of which a film 500 nm thick on a mirror, with no reflection at its front, absorbs 15.4. With only the radiative loss of a perfect absorber with that gap, a film's efficiency would be 16.4%. That is as uncertain as the absorption near the edge.", "The shift exceeds the gap that it corrects, so the strength of the absorption near the edge is uncertain. Where that absorption is strong, the index is uncertain too, even at long wavelengths. In a magnet one shift for all transitions is crude, and those within an ion's own shell, which colour many such crystals, are missing. If p, d or f levels of Tl form a band edge, spin–orbit coupling mixes them, which can brighten a weak or forbidden transition, though not one that parity forbids, and can shrink the spread between polarisations.", "The remaining notes are on the crystal's structure and ground state.", "The crystal's relaxation began in space group C2 with 10 atoms in the primitive cell, and ended within 0.03 Å of the higher symmetry of space group C2/m."]}, "run_times": {"this_property": ["HSE06 single point with band energies (20 atoms, 32 k-points, bands at 1 k-point, spin-polarised): 85 s on 16 vCPUs (Intel Xeon).", "r²SCAN+U single point with independent-particle optics (20 atoms, 192 k-points, 157 bands, k·p interpolation between the k-points, spin-polarised): 2.6 min on 16 vCPUs (Intel Xeon).", "r²SCAN+U single point with independent-particle optics (20 atoms, 192 k-points, 1 k-point for the optics, 35 empty bands, spin-polarised): 78 s on 16 vCPUs (Intel Xeon).", "Together these used 85 vCPU-minutes."]}}